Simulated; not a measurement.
{"formula": "K6Yb3P5S20", "space_group": "C2/c", "property": "a calculation that gave no result", "of": "the gap and the moments in a hybrid functional", "method": {"name": "a hybrid functional, starting from the crystal as relaxed in r²SCAN+rVV10", "program": "dft", "settings": {"hybrid": "B3LYP"}, "in_general": "Bands and any moments are made self-consistent in the hybrid from the ground state's magnetic order, with atoms held and without spin–orbit coupling. The less a crystal screens, the more exact exchange it needs. In our tests against 125 nonmagnetic solids' measured gaps, HSE06 was mostly nearer where PBE0 gave under 5 eV, which averaged 0.5 too wide. PBE0 was nearer above. Beyond 6.5 eV both fell short. The DFT code gives the levels and the moments, and our own scripts find the band edges among them."}, "notes": ["Its times may leave out other runs that it had begun."], "structure": {"cell": {"a": 26.977, "b": 12.537, "c": 25.183, "beta": 118.15}, "sites": [["K", "8f", 0.03, 0.1791, 0.0207], ["K", "8f", 0.0701, 0.2126, 0.2276], ["K", "8f", 0.0722, 0.1989, 0.7312], ["K", "8f", 0.1665, 0.3268, 0.5779], ["K", "8f", 0.1778, 0.4066, 0.3623], ["K", "8f", 0.2152, 0.2949, 0.0743], ["Yb", "8f", 0.0138, 0.486, 0.877], ["Yb", "8f", 0.1286, 0.0084, 0.442], ["Yb", "8f", 0.2334, 0.0387, 0.2454], ["P", "8f", 0.0692, 0.2647, 0.4103], ["P", "8f", 0.0856, 0.2607, 0.9074], ["P", "8f", 0.1263, 0.4505, 0.6915], ["P", "8f", 0.169, -0.0039, 0.5977], ["P", "8f", 0.1808, 0.0311, 0.3414], ["S", "8f", 0.0247, 0.1262, 0.3909], ["S", "8f", 0.0364, 0.1318, 0.8993], ["S", "8f", 0.0453, 0.3602, 0.4612], ["S", "8f", 0.0511, 0.3498, 0.3333], ["S", "8f", 0.0541, 0.3441, 0.8277], ["S", "8f", 0.0684, 0.3597, 0.6229], ["S", "8f", 0.0816, 0.4576, 0.2212], ["S", "8f", 0.0866, 0.3658, 0.9709], ["S", "8f", 0.0945, 0.0485, 0.5313], ["S", "8f", 0.0983, 0.0292, 0.3208], ["S", "8f", 0.1524, 0.2294, 0.4531], ["S", "8f", 0.1627, 0.2023, 0.9309], ["S", "8f", 0.1592, 0.1351, 0.1413], ["S", "8f", 0.1719, 0.4591, 0.163], ["S", "8f", 0.1822, 0.3602, 0.7616], ["S", "8f", 0.1937, 0.0968, 0.7986], ["S", "8f", 0.2007, 0.1679, 0.309], ["S", "8f", 0.2099, 0.1115, 0.661], ["S", "8f", 0.2153, 0.0422, 0.0555], ["S", "8f", 0.2303, 0.0258, 0.4321]], "relaxed_in": "r²SCAN+rVV10", "starting_structure": "a measured one from the Crystallography Open Database"}, "notes_on_the_results": {"notes": ["For this cell, the quick way to the hybrid's levels needs more memory than its run had here, and the other way might outlast the hours that it's given."]}, "run_times": {"this_calculation": ["B3LYP single point (136 atoms, 3 k-points, spin-polarised): 5.8 h on 32 vCPUs (AMD EPYC).", "The DFT code, check of an input that wasn't run, unfinished, 2 runs: 15 to 16 s each on 32 vCPUs (AMD EPYC).", "Together these used 186 vCPU-hours."]}}